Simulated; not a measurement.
{"formula": "C14H18Br2N2S2", "space_group": "P-1", "property": "Bader charges", "method": {"name": "r²SCAN+rVV10, with Bader's analysis of the density", "program": "our DFT code", "known_error": "In our tests on over 100 crystals, our DFT code's and VASP's mean charges of an element differed by 0.01 e in the median, and by about 0.3 e at most, in perchlorates, where our DFT code's match a calculation with all the electrons."}, "notes": ["Sites are numbered by element in the order of the structure's list, and are given only where an element's atoms differ by 0.05 e or more.", "A Bader charge is not an oxidation state: in a salt it's usually smaller, and in an alloy it also counts how the atoms share the space.", "Our own script averages the atoms' charges, and gives any maximum of the density on a bond between two like atoms of a non-metal or metalloid to those atoms.", "The remaining notes are on the crystal's structure and ground state.", "In a crystal of molecules, the gap in r²SCAN+rVV10 was typically 35 to 45% narrower than by G₀W₀ in our tests."], "values": {"mean_charges_e": {"C": 0.12, "H": 0.0, "N": -1.25, "S": 0.35, "Br": 0.0}, "charges_of_unlike_sites_e": {"C1": 0.03, "C2": 0.51, "C3": 0.03, "C4": -0.01, "C5": 0.56, "C6": 0.04, "C7": -0.29}, "mean_basin_volumes_Å3": {"C": 8.8, "H": 7.1, "N": 15.6, "S": 23.2, "Br": 33.0}}, "structure": {"cell": {"a": 4.992, "b": 8.217, "c": 9.709, "alpha": 86.68, "beta": 85.47, "gamma": 88.2}, "sites": [["C", "2i", 0.0604, 0.2661, 0.4534], ["C", "2i", 0.0911, 0.4493, 0.0381], ["C", "2i", 0.1001, 0.231, 0.6061], ["C", "2i", 0.1591, 0.8171, 0.3108], ["C", "2i", 0.2875, 0.3359, 0.2182], ["C", "2i", 0.3222, 0.3109, 0.3691], ["C", "2i", 0.4286, 0.2575, 0.1127], ["H", "2i", -0.0224, 0.1593, 0.411], ["H", "2i", 0.0881, 0.6343, 0.5597], ["H", "2i", 0.1306, 0.8391, 0.2007], ["H", "2i", 0.178, 0.3393, 0.6486], ["H", "2i", 0.2388, 0.9279, 0.3476], ["H", "2i", 0.2538, 0.1339, 0.617], ["H", "2i", 0.3133, 0.7204, 0.3194], ["H", "2i", 0.3971, 0.4234, 0.4063], ["H", "2i", 0.4769, 0.2162, 0.3854], ["N", "2i", 0.0965, 0.444, 0.173], ["S", "2i", 0.3222, 0.3208, 0.9536], ["Br", "2i", 0.2959, 0.9, 0.8722]], "relaxed_in": "r²SCAN+rVV10", "starting_structure": "a measured one from the Crystallography Open Database"}, "ground_state": {"method": "r²SCAN+rVV10", "program": "our DFT code", "energy_above_hull_meV_per_atom": 215, "magnetic_order": "none"}, "notes_on_the_results": {"notes": ["The remaining notes are on the crystal's structure and ground state.", "Its volume ends 7% smaller than in the measured structure from which it began. The calculation leaves out thermal and zero-point expansion."]}, "run_times": {"this_property": ["Our DFT code, r²SCAN+rVV10 single point with Bader charges (38 atoms, 96 k-points): 19 s on 16 vCPUs (AMD EPYC)."]}}